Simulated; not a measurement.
{"formula": "PdPt2Sn4", "space_group": "R-3m", "property": "Mössbauer parameters", "of": {"nucleus": "119Sn"}, "method": {"name": "r²SCAN", "program": "dft", "known_error": "In our tests its isomer shifts missed 27 measured ones by 0.12 mm/s on average, and its splittings were typically a quarter off, and too large for tin(II)."}, "notes": ["The parameters are for atoms at rest. Velocities are for the γ ray of 23.87 keV. The splitting has the sign of eQVzz, for the excited level's tabulated quadrupole moment Q of −132 mb (Stone, IAEA, INDC(NDS)-0833, 2021). A site's number counts its element's sites in the structure's order.", "The isomer shift is against CaSnO₃ or SnO₂, from the density at the nucleus by a straight line that is fitted to the measured shifts of 27 sites. How well it ranks similar crystals hasn't been tested.", "Spin–orbit coupling is left out, which can move the gradients at and beside Pt and Sn. In our tests it moved some heavy elements' by next to nothing, and Bi's in Bi₂Se₃ by over half."], "values": {"sites": {"Sn1": {"isomer_shift_mm_per_s": 1.87, "quadrupole_splitting_mm_per_s": -0.49, "Vzz_1e21_V_per_m2": 5.86, "asymmetry": 0, "Vzz_axis": "along c (towards a neighbouring Pt)"}, "Sn2": {"isomer_shift_mm_per_s": 1.99, "quadrupole_splitting_mm_per_s": -0.88, "Vzz_1e21_V_per_m2": 10.6, "asymmetry": 0, "Vzz_axis": "along c"}}, "mean_isomer_shift_mm_per_s": 1.93}, "structure": {"cell": {"a": 4.296, "c": 27.89}, "sites": [["Pd", "3a", 0, 0, 0], ["Pt", "6c", 0, 0, 0.0984], ["Sn", "6c", 0, 0, 0.2001], ["Sn", "6c", 0, 0, 0.3808]], "relaxed_in": "r²SCAN", "starting_structure": "a calculated one from the Alexandria database"}, "ground_state": {"method": "r²SCAN", "program": "dft", "energy_above_hull_meV_per_atom": 7, "magnetic_order": "none"}, "notes_on_the_results": {"notes": ["By Löwdin's projections, Sn1's valence shell holds 1.44 s and 2.53 p electrons, of which the p orbital along the axis of Vzz holds 0.82 electrons, and the two across it 0.86 each on average; Sn2's valence shell holds 1.52 s and 2.55 p electrons, of which the p orbital along the axis of Vzz holds 0.77 electrons, and the two across it 0.89 each on average. These counts move charge from anions to cations, so they compare only between sites with like neighbours, and to about 0.03 electron. In our tests an imbalance of under 0.2 electron followed the gradient poorly. In a few test crystals an s electron was worth about +3.6 mm/s of shift, and a p electron −0.4."]}, "run_times": {"this_property": ["r²SCAN single point with electric field gradients (7 atoms, 3,200 k-points): 12 s on 16 vCPUs (AMD EPYC).", "r²SCAN single point with electric field gradients (7 atoms, 1,350 k-points): 20 s on 4 vCPUs (AMD EPYC).", "r²SCAN single point (7 atoms, 722 k-points): 22 s on 4 vCPUs (AMD EPYC).", "Together these used 6.0 vCPU-minutes."]}}